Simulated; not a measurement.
{"formula": "CaNbSbO6", "space_group": "P-31c", "property": "Bader charges", "method": {"name": "r²SCAN, with Bader's analysis of the density", "program": "our DFT code", "known_error": "In our tests on over 100 crystals, our DFT code's and VASP's mean charges of an element differed by 0.01 e in the median, and by about 0.3 e at most, in perchlorates, where our DFT code's match a calculation with all the electrons."}, "notes": ["A Bader charge is not an oxidation state: in a salt it's usually smaller, and in an alloy it also counts how the atoms share the space.", "Our own script averages the atoms' charges, and gives any maximum of the density on a bond between two like atoms of a non-metal or metalloid to those atoms.", "The values leave out spin–orbit coupling.", "The remaining notes are on the crystal's structure and ground state.", "In a wide-gap oxide of Ti, V, Nb, Ta, Mo or W, the gap in r²SCAN is typically 0 to 15% below the measured edge of absorption, by our tests."], "structure": {"cell": {"a": 5.291, "c": 9.946}, "sites": [["Ca", "2b", 0, 0, 0], ["Nb", "2c", "1/3", "2/3", 0.25], ["Sb", "2d", "2/3", "1/3", 0.25], ["O", "12i", 0.0016, 0.3717, 0.6413]], "relaxed_in": "r²SCAN", "starting_structure": "a calculated one from the Alexandria database"}, "values": {"mean_charges_e": {"Ca": 1.69, "Nb": 2.88, "Sb": 3.07, "O": -1.27}, "mean_basin_volumes_Å3": {"Ca": 12.6, "Nb": 9.0, "Sb": 8.9, "O": 15.0}}, "ground_state": {"method": "r²SCAN", "program": "our DFT code", "energy_above_hull_meV_per_atom": 68, "magnetic_order": "none"}, "run_times": {"this_property": ["Our DFT code, r²SCAN single point with Bader charges (18 atoms, 196 k-points): 23 s on 4 vCPUs (AMD EPYC)."]}}